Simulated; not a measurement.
{"formula": "Y2MgGe2", "space_group": "P4/mbm", "property": "surface energy and work function", "of": {"face": "(1 1 0)", "terminations": ["2 Mg, with Y at 0.74 Å beneath it as cut", "Y, with Ge at 0.57 Å beneath it as cut"]}, "method": {"name": "r²SCAN on a slab", "program": "dft", "known_error": "In our r²SCAN tests, work functions were 0.2 eV too low on average and up to 0.7 (37 faces of 16 crystals), and five elements' mean surface energies within 21% of measurement; compounds' are untested."}, "notes": ["The surface stress is rough: in our test on one face of a metal, it went from 0.8 to 1.9 N/m with the mesh and the thickness.", "The cut breaks 18.4 Y–Mg (3.41 Å), 9.2 Mg–Ge (2.88 Å) and 9.2 Y–Ge (2.95 Å) bonds per nm², for the two new faces together.", "The slab's two sides differ, so its energy and stress are their means, and any pair of numbers is in the order of the terminations.", "The slab is bare and stoichiometric. A learned potential (PET-OMat) chose its cut and starting positions, from which r²SCAN relaxed it, with its middle held. A reconstruction may have been missed, and no other thickness was tried."], "values": {"mean_surface_energy_J_per_m2": 1.46, "work_function_eV": [3.73, 2.72], "mean_tensile_surface_stress_averaged_over_directions_N_per_m": 0.9, "outer_atoms_move_out_from_slab_middle_A": [{"Mg": -0.03}, {"Y": -0.21}]}, "structure": {"cell": {"a": 7.264, "c": 4.242}, "sites": [["Y", "4g", 0.1781, 0.6781, 0], ["Mg", "2b", 0, 0, 0.5], ["Ge", "4h", 0.3775, 0.8775, 0.5]], "relaxed_in": "r²SCAN", "starting_structure": "a calculated one from the Materials Project", "slab": {"atoms": 30, "thickness_A": 15.4, "surface_cell": {"a": 4.24, "b": 10.27, "gamma": 90.0}}}, "ground_state": {"method": "r²SCAN", "program": "dft", "energy_above_hull_meV_per_atom": 0, "magnetic_order": "none"}, "notes_on_the_results": {"notes": ["Another cut of this face gives 1.4 J/m²."]}, "run_times": {"this_property": ["The learned potential PET-OMat, first guess at the structure, which DFT may not use (10 atoms): 14 s on 4 vCPUs (AMD EPYC).", "The learned potential PET-OMat, screening and relaxations of candidate slabs, 4 runs (at most 112 atoms): from 27 s (1 face) to 2.5 min (12 faces) on 16 vCPUs, summing to 4.0 min.", "r²SCAN relaxation in a fixed cell, 2 runs (cell with vacuum): 92 s (20 atoms, 45 k-points, 4 steps) and 2.0 min (30 atoms, 36 k-points, 5 steps) on 4 vCPUs.", "r²SCAN relaxation in a fixed cell (40 atoms, 27 k-points, cell with vacuum, 4 steps): 4 s on one H100 GPU.", "r²SCAN relaxation in a fixed cell, 2 runs (30 atoms, cell with vacuum, 6 steps): 35 s (25 k-points) and 1.8 min (36 k-points) on 16 vCPUs (Intel Xeon).", "r²SCAN single point, 6 runs: from 23 s (10 atoms, 936 k-points) to 9.4 min (40 atoms, 52 k-points, cell with vacuum) on 4 vCPUs, summing to 24 min.", "r²SCAN single point, 3 runs: from 9 s (10 atoms, 1,024 k-points) to 68 s (30 atoms, 78 k-points, cell with vacuum) on 16 vCPUs (Intel Xeon), summing to 1.9 min.", "Together these used 4.1 vCPU-hours and 4 s of an H100.", "These runs were for 5 cuts of its faces together."]}}